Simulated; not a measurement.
{"formula": "Hg2PBrCl", "space_group": "C2/m", "property": "band gap", "method": {"name": "HSE06, without phonons or spin–orbit coupling, but for the values that name the coupling", "program": "dft", "known_error": "In our tests on 150 semiconductors to which it gave 1 to 4 eV, HSE06 missed the measured gap by 0.3 eV on average, and was up to about 1 eV too narrow in ionic ones."}, "notes": ["HSE06's band edges were sought on its k-mesh, at points where the ground state's bands lie at or near their edges, and where its own levels pointed to a narrower gap. So a place that symmetry doesn't fix is usually taken from those bands, and is only rough.", "The change that spin–orbit coupling makes to the gap is from HSE06 made self-consistent with it.", "Coordinates of k are in the reciprocal axes of the conventional cell."], "structure": {"cell": {"a": 8.857, "b": 8.064, "c": 7.735, "beta": 117.53}, "sites": [["Hg", "4e", 0.25, 0.25, 0], ["Hg", "4i", 0.2227, 0, 0.4266], ["P", "4i", 0.139, 0, 0.081], ["Br", "4h", 0, 0.2293, 0.5], ["Cl", "4i", 0.391, 0, 0.7826]], "relaxed_in": "r²SCAN+rVV10", "starting_structure": "a calculated one, made by putting other elements into a structure from the Materials Project or the Crystallography Open Database and relaxing it with the learned potential PET-OMat"}, "values": {"band_gap_eV": 2.13, "gap_type": "indirect", "valence_top_at": "near k = (0.93, 0, −0.65)", "conduction_bottom_at": "near k = (0.36, 0, −0.03)", "least_direct_gap_eV": 2.9, "least_direct_gap_at": "near k = (0.41, 0, −0.05)", "band_gap_with_spin_orbit_eV": 2.09, "least_direct_gap_with_spin_orbit_eV": 2.82}, "ground_state": {"method": "r²SCAN+rVV10", "program": "dft", "energy_above_hull_meV_per_atom": 0, "band_gap_eV": 1.56, "band_gap_with_spin_orbit_eV": 1.52, "magnetic_order": "none"}, "run_times": {"this_property": ["HSE06 single point with band energies, 2 runs (10 atoms): 25 s (18 k-points, bands at 3 k-points) and 30 s (45 k-points, bands at 8 k-points) on 16 vCPUs (Intel Xeon).", "HSE06+SOC single point with band energies (10 atoms, 18 k-points, bands at 3 k-points): 99 s on 16 vCPUs (Intel Xeon).", "Together these used 41 vCPU-minutes."]}}